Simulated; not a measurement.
{"formula": "ErVB4", "space_group": "Pbam", "property": "Bader charges", "method": {"name": "r²SCAN, with Bader's analysis of the density", "program": "our DFT code", "known_error": "In our tests on ten compounds of lanthanides with 4f in the core, our DFT code's charge on the lanthanide was 0.03 to 0.08 e higher than VASP's, and no other element's differed by more."}, "notes": ["Sites are numbered by element in the order of the structure's list, and are given only where an element's atoms differ by 0.05 e or more.", "A Bader charge is not an oxidation state: in a salt it's usually smaller, and in an alloy it also counts how the atoms share the space.", "Our own script averages the atoms' charges, and gives any maximum of the density on a bond between two like atoms of a non-metal or metalloid to those atoms.", "Electrons between the atoms, as in an electride, count as an atom's unless the density has a maximum there.", "The remaining notes are on the crystal's structure and ground state.", "Er is calculated as trivalent, with its 4f electrons held in the core, so their moment and levels are left out. Its PAW file is pslibrary's, regenerated with an added f projector that was set by agreement with VASP."], "values": {"mean_charges_e": {"Er": 1.66, "V": 1.13, "B": -0.7}, "charges_of_unlike_sites_e": {"B1": -0.68, "B2": -0.78, "B3": -0.65, "B4": -0.68}, "mean_basin_volumes_Å3": {"Er": 12.9, "V": 9.0, "B": 9.2}}, "structure": {"cell": {"a": 5.973, "b": 11.557, "c": 3.407}, "sites": [["Er", "4g", 0.1242, 0.1515, 0], ["V", "4g", 0.1274, 0.417, 0], ["B", "4h", 0.023, 0.6925, 0.5], ["B", "4h", 0.1152, 0.5477, 0.5], ["B", "4h", 0.1353, 0.9677, 0.5], ["B", "4h", 0.2131, 0.8143, 0.5]], "relaxed_in": "r²SCAN", "starting_structure": "a measured one from the Crystallography Open Database"}, "ground_state": {"method": "r²SCAN", "program": "our DFT code", "energy_above_hull_meV_per_atom": 0, "magnetic_order_without_4f_moments": "none"}, "run_times": {"this_property": ["Our DFT code, r²SCAN single point with Bader charges (24 atoms, 360 k-points): 24 s on 16 vCPUs (AMD EPYC)."]}}